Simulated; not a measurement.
{"formula": "CuMn2(PO4)3", "space_group": "P-1", "property": "electric field gradients and quadrupole couplings", "method": {"name": "r²SCAN+U (U = 3 eV on Cu and 1.7 eV on Mn)", "program": "dft", "known_error": "In our tests on 74 crystals, none a known magnet or with a U, 83 quadrupole couplings lay typically 10% from the measured ones, but small ones can be far off, and in four salts with nearly degenerate d orbitals Fe's Mössbauer splittings were mostly 1.6 to 3 times too large."}, "notes": ["The gradients are for atoms at rest. Vzz is the tensor's principal value of largest size. A coupling is the size of eQVzz/h, for the isotope's tabulated quadrupole moment Q (Stone, IAEA, INDC(NDS)-0833, 2021). A site's number counts its element's sites in the structure's order.", "The gradients are those of the magnetic state, whose order, uneven filling of the orbitals or slight distortion can give a site a gradient or an asymmetry that the structure's symmetry forbids. Where it makes a site's atoms differ, the largest is given. An NQR line leaves out the hyperfine field of that order, which would split it.", "The remaining notes are on the crystal's structure and ground state.", "In our tests on ten oxides and oxychlorides of divalent Cu, the gap in r²SCAN with a U missed measured ones by 0.4 eV on average, and was from 1.0 too narrow to 0.4 too wide.", "r²SCAN+U can choose the wrong magnetic order, or give one to a crystal that really has none.", "Where Cu is beyond divalent, the gap and the moments can be false: r²SCAN with a U gave both to LaCuO₃, whose films are paramagnetic metals (Wang et al., arXiv:2504.07369, 2025).", "With a U, an order of the d orbitals can distort a crystal far more than it really does."], "caution": "Some of these results are doubtful; see the notes after them.", "values": {"sites": {"Cu1": {"Vzz_1e21_V_per_m2": -18.4, "asymmetry": 0.32, "Vzz_axis": "at 87° to its shortest bond (to O)", "isotope": "63Cu", "quadrupole_coupling_size_MHz": 98.0, "highest_NQR_line_MHz": 49.8}, "Cu2": {"Vzz_1e21_V_per_m2": 22.4, "asymmetry": 0.48, "Vzz_axis": "towards a neighbouring O", "isotope": "63Cu", "quadrupole_coupling_size_MHz": 119, "highest_NQR_line_MHz": 61.8}, "Mn1": {"Vzz_1e21_V_per_m2": -2.63, "asymmetry": 0.88, "isotope": "55Mn", "quadrupole_coupling_size_MHz": 21.0, "highest_NQR_line_MHz": 5.66}, "Mn2": {"Vzz_1e21_V_per_m2": -3.13, "asymmetry": 0.37, "isotope": "55Mn", "quadrupole_coupling_size_MHz": 24.9, "highest_NQR_line_MHz": 7.29}, "P1": {"Vzz_1e21_V_per_m2": -3.09, "asymmetry": 0.79}, "P2": {"Vzz_1e21_V_per_m2": -2.87, "asymmetry": 0.5}, "P3": {"Vzz_1e21_V_per_m2": -1.24, "asymmetry": 0.63}, "O1": {"Vzz_1e21_V_per_m2": 10.1, "asymmetry": 0.39, "isotope": "17O", "quadrupole_coupling_size_MHz": 6.27, "highest_NQR_line_MHz": 1.83}, "O2": {"Vzz_1e21_V_per_m2": 9.41, "asymmetry": 0.17, "isotope": "17O", "quadrupole_coupling_size_MHz": 5.83, "highest_NQR_line_MHz": 1.74}, "O3": {"Vzz_1e21_V_per_m2": 10.7, "asymmetry": 0.2, "isotope": "17O", "quadrupole_coupling_size_MHz": 6.6, "highest_NQR_line_MHz": 1.97}, "O4": {"Vzz_1e21_V_per_m2": -12.0, "asymmetry": 0.64, "isotope": "17O", "quadrupole_coupling_size_MHz": 7.4, "highest_NQR_line_MHz": 2.08}, "O5": {"Vzz_1e21_V_per_m2": -11.8, "asymmetry": 0.6, "isotope": "17O", "quadrupole_coupling_size_MHz": 7.3, "highest_NQR_line_MHz": 2.06}, "O6": {"Vzz_1e21_V_per_m2": 9.57, "asymmetry": 0.82, "isotope": "17O", "quadrupole_coupling_size_MHz": 5.92, "highest_NQR_line_MHz": 1.61}, "O7": {"Vzz_1e21_V_per_m2": 9.0, "asymmetry": 0.9, "isotope": "17O", "quadrupole_coupling_size_MHz": 5.57, "highest_NQR_line_MHz": 1.5}, "O8": {"Vzz_1e21_V_per_m2": 11.2, "asymmetry": 0.46, "isotope": "17O", "quadrupole_coupling_size_MHz": 6.91, "highest_NQR_line_MHz": 2.0}, "O9": {"Vzz_1e21_V_per_m2": 11.0, "asymmetry": 0.22, "isotope": "17O", "quadrupole_coupling_size_MHz": 6.83, "highest_NQR_line_MHz": 2.03}, "O10": {"Vzz_1e21_V_per_m2": 12.5, "asymmetry": 0.26, "isotope": "17O", "quadrupole_coupling_size_MHz": 7.76, "highest_NQR_line_MHz": 2.3}, "O11": {"Vzz_1e21_V_per_m2": 12.0, "asymmetry": 0.37, "isotope": "17O", "quadrupole_coupling_size_MHz": 7.44, "highest_NQR_line_MHz": 2.18}, "O12": {"Vzz_1e21_V_per_m2": 12.3, "asymmetry": 0.26, "isotope": "17O", "quadrupole_coupling_size_MHz": 7.61, "highest_NQR_line_MHz": 2.25}}}, "structure": {"cell": {"a": 8.081, "b": 8.344, "c": 8.359, "alpha": 60.41, "beta": 61.29, "gamma": 87.5}, "sites": [["Cu", "1a", 0, 0, 0], ["Cu", "1e", 0.5, 0.5, 0], ["Mn", "2i", 0.0615, 0.3531, 0.2938], ["Mn", "2i", 0.4304, 0.1385, 0.7168], ["P", "2i", 0.2438, 0.0479, 0.1983], ["P", "2i", 0.2595, 0.7624, 0.7707], ["P", "2i", 0.2736, 0.4754, 0.4689], ["O", "2i", 0.0542, 0.6891, 0.837], ["O", "2i", 0.0731, 0.8856, 0.3959], ["O", "2i", 0.0934, 0.4914, 0.6352], ["O", "2i", 0.2235, 0.092, 0.0001], ["O", "2i", 0.2363, 0.919, 0.8295], ["O", "2i", 0.2563, 0.2345, 0.1937], ["O", "2i", 0.2606, 0.4873, 0.2851], ["O", "2i", 0.2904, 0.2713, 0.5949], ["O", "2i", 0.3329, 0.6074, 0.8931], ["O", "2i", 0.393, 0.8635, 0.5243], ["O", "2i", 0.4452, 0.015, 0.1518], ["O", "2i", 0.4541, 0.6331, 0.3502]], "relaxed_in": "r²SCAN+U (U = 3 eV on Cu and 1.7 eV on Mn)", "starting_structure": "a calculated one from the Alexandria database"}, "ground_state": {"method": "r²SCAN+U", "program": "dft", "energy_above_hull_meV_per_atom": 50, "magnetic_order": "ferrimagnetic", "kind_of_order_is_decided_in_this_method": false}, "notes_on_the_results": {"notes": ["By Löwdin's projections, Cu1's d orbitals hold 9.22 electrons, and dxy + dx²−y² − (dxz + dyz)/2 − dz² is −0.70, with z along the axis of Vzz; Cu2's d orbitals hold 9.18 electrons, and dxy + dx²−y² − (dxz + dyz)/2 − dz² is +0.74, with z along the axis of Vzz. These counts move charge from anions to cations, so they compare only between sites with like neighbours, and to about 0.03 electron. A positive imbalance makes Vzz more positive, but uneven p orbitals, which aren't counted, often outweigh it.", "Where the asymmetry is near 1, Vzz's sign and axis say little.", "The remaining notes are on the crystal's structure and ground state.", "The crystal's relaxation moved far from the starting structure.", "The crystal's relaxation began in space group R-3c with 36 atoms in the primitive cell, and didn't keep that symmetry.", "The magnetic order is undecided, since the lowest states are too close to rank with confidence.", "The gap depends on the order: in r²SCAN+U and on the same k-points, another state, with a net moment of 1.0 μB per formula unit, has a gap that is 0.06 eV wider.", "The electrons with a U may settle in several states, and this is the lowest that a search found in this cell."]}, "run_times": {"this_property": ["r²SCAN+U single point with electric field gradients (36 atoms, 6×6×6 k-mesh, spin-polarised): 3.9 min on 16 vCPUs (AMD EPYC).", "r²SCAN+U single point (36 atoms, 6×6×6 k-mesh, spin-polarised): 3.9 min on 16 vCPUs (AMD EPYC).", "Together these used 2.1 vCPU-hours."]}}